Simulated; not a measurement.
{"formula": "Dy2O3", "space_group": "Ia-3", "property": "a dopant's or impurity's charge states, levels and formation energy", "of": {"defect": "Pb on Dy's site", "site": ["Dy", "8a", 0, 0, 0]}, "series": ["Guests on Dy's site in Dy2O3 (Ia-3)", "Pb on Dy's site in different crystals"], "results": {"r²SCAN": {"method": {"name": "r²SCAN supercell at one k-point, searched from several starting structures in PBEsol, corrected for its size, and set against HSE06's band edges, with the energies of the states that are stable or nearly so from a larger supercell of 160 atoms", "program": "VASP 6.6.1 for the supercells and the alignment of the band edges, and our DFT code for the host's permittivities, gap in HSE06 and competing phases, with our own scripts for the search, the relaxations and the size correction", "known_error": "As it's run here, 16 levels of single donors were 0.12 eV from measured ones on average, or 39% of their mean depth. It gave no value for 4 more, which may be the harder ones. The tests of the method as it's run here weren't blind: the calculation, and our rules for which values count, were refined after results on those cases had been seen, though nothing was fitted to them. With earlier builds and no larger supercell, a blind test missed our pass mark on 20 donors, whose depths were 0.15 eV from measured ones on average (75% of the mean depth). Formation energies were checked only for 8 interstitial 3d metals in Si, and were 0.43 eV (16%) from measured ones on average, and mostly too low.", "formation_energies": "They are VASP's, all lowered by 0.30 eV, which is our DFT code's difference from it on single points at a charge of −1, each with its own elements. That is because VASP's PAW files here are lighter. For these runs in our DFT code, VASP's structures were stretched evenly by 0.67% in length, to its own lattice for this crystal. The codes' difference can change with the guest's valence and bonds, so at another charge most of that shift may not apply."}, "values": {"host_band_gap_in_HSE06_eV": 5.45, "stable_charges": [1, -1, -2], "transition_levels": [{"charges": "+1/-1", "above_valence_band_eV": 2.56, "below_conduction_band_eV": 2.9}, {"charges": "-1/-2", "above_valence_band_eV": 5.38, "below_conduction_band_eV": 0.08}], "formation_energy_with_fermi_level_at_valence_band_top_eV": {"+1": -1.67, "0": 1.05, "-1": 3.45, "-2": 8.82, "-3": 14.39}, "formation_energy_with_fermi_level_in_mid_gap_eV": 0.72, "growth_for_these_energies": {"favours_the_defect": "most", "chemical_potentials_from_elements_at_0_K_eV": {"Pb": -1.39, "Dy": -7.83}, "in_equilibrium_with": ["O₂ gas at 1000 K and 1 bar", "solid PbO from the Materials Project"]}, "unpaired_electrons_outside_4f_shells": {"+1": 0, "-1": 0, "-2": 1}, "capture_of_a_carrier": {"charge_before": 1, "captures": "electron", "zero_phonon_line_eV": 2.73, "relaxation_energy_eV": 1.24, "mean_phonon_energy_meV": 59, "huang_rhys_factor": 21.0, "classical_barrier_to_nonradiative_capture_eV": 0.45, "emission_peak_if_radiative_eV": 1.49, "emission_width_at_300_K_eV": 0.71}}, "bader_charges": {"method": "Bader's partition of r²SCAN's density in our DFT code, on VASP's structures and spins, in units of e. They are usually much smaller than formal charges. For these runs in our DFT code, VASP's structures were stretched evenly by 0.67% in length, to its own lattice for this crystal.", "by_the_cell's_charge": {"+1": {"guest": 2.08, "atom_that_it_replaces": 2.17, "nearest_neighbours": [{"element": "O", "count": 6, "mean_charge": -1.33, "in_the_perfect_crystal": -1.44}]}, "−1": {"guest": 1.32, "atom_that_it_replaces": 2.17, "nearest_neighbours": [{"element": "O", "count": 6, "mean_charge": -1.41, "in_the_perfect_crystal": -1.44}]}, "−2": {"guest": 0.8, "atom_that_it_replaces": 2.17, "nearest_neighbours": [{"element": "O", "count": 6, "mean_charge": -1.41, "in_the_perfect_crystal": -1.44}]}}}, "second_code": {"method": "Our DFT code repeated the stable states in r²SCAN as single points on VASP's structures and spins, with its own PAW files and its own energies of the elements. It then searched each for a lower electronic state, with the spin free and the atoms held. The structures, the band edges, any change in a larger supercell and any hydrogen-like estimate are taken from the first calculation, so those aren't checked. For these runs in our DFT code, VASP's structures were stretched evenly by 0.67% in length, to its own lattice for this crystal.", "levels_above_valence_band": {"(+1/−1)": {"VASP_eV": 2.56, "dft_eV": 2.57, "difference_as_percent_of_the_gap": 0.3}, "(−1/−2)": {"VASP_eV": 5.38, "dft_eV": 5.35, "difference_as_percent_of_the_gap": -0.4}}, "formation_energy_from_the_elements_in_mid_gap": {"VASP_eV": 7.46, "dft_eV": 7.16, "difference_as_percent": -4.0}, "search_by_charge": {"+1": "It found no state more than 0.05 eV lower.", "−1": "It found no state more than 0.05 eV lower.", "−2": "It found no state more than 0.05 eV lower."}}, "g0w0": {"method": "Our DFT code ran G₀W₀ from r²SCAN, without spin–orbit coupling, on the host's own cell, with a k-mesh of 2×2×2, and on the defect's closed shells, with the supercell's 80 sites and one k-point. A closed shell's quasiparticle gives the level with the atoms held, and our own code corrects that for the cell's size, taking its charge as a point. VASP's energy of the relaxation that follows is added where an electron leaves, and subtracted where one arrives. A level that takes several electrons at once is the mean of its steps. These levels weren't converged in the cell's size or checked against measurements, and a d or f level can depend strongly on the functional from which G₀W₀ starts.", "host's_gap_eV": 5.9, "levels": {"(+1/−1)": {"r²SCAN's_level_as_percent_of_HSE06's_gap": 47, "G₀W₀'s_level_above_its_valence_band_eV": 2.59, "as_percent_of_its_gap": 44, "steps": [{"from_charge": 1, "to_charge": 0, "G₀W₀'s_level_with_the_atoms_held_eV": 4.07, "r²SCAN's_relaxation_energy_eV": 1.24, "change_in_a_larger_supercell_eV": -0.01}, {"from_charge": -1, "to_charge": 0, "G₀W₀'s_level_with_the_atoms_held_eV": 1.52, "r²SCAN's_relaxation_energy_eV": 0.84, "change_in_a_larger_supercell_eV": -0.01}]}, "(−1/−2)": {"r²SCAN's_level_as_percent_of_HSE06's_gap": 99, "G₀W₀'s_level_above_its_valence_band_eV": 5.7, "as_percent_of_its_gap": 97, "steps": [{"from_charge": -1, "to_charge": -2, "G₀W₀'s_level_with_the_atoms_held_eV": 6.5, "r²SCAN's_relaxation_energy_eV": 0.76, "change_in_a_larger_supercell_eV": -0.04}]}}}}, "HSE06": {"method": {"name": "HSE06 supercell at one k-point, with the atoms relaxed from where r²SCAN left them after a search in PBEsol, and corrected for its size, with r²SCAN's changes of energy in a larger supercell of 160 atoms", "program": "Our DFT code, after the semilocal runs in VASP 6.6.1, with our own scripts for the search, the relaxations and the size correction", "known_error": "As it's run here, 19 levels of single donors were 0.10 eV from measured ones on average, or 32% of their mean depth. It gave no value for 1 more, which may be the harder ones. The tests of the method as it's run here weren't blind: the calculation, and our rules for which values count, were refined after results on those cases had been seen, though nothing was fitted to them. With an earlier build of VASP, no larger supercell and the atoms held, a blind test missed our pass mark on 20 donors, whose depths were 0.13 eV from measured ones on average (59% of the mean depth)."}, "values": {"host_band_gap_eV": 5.46, "stable_charges": [1, -1], "transition_levels": [{"charges": "+1/-1", "above_valence_band_eV": 2.7, "below_conduction_band_eV": 2.76}]}}, "DD-RSH-CAM": {"method": {"name": "DD-RSH-CAM supercell at one k-point, with the atoms relaxed from where r²SCAN left them after a search in PBEsol, and corrected for its size, with r²SCAN's changes of energy in a larger supercell of 160 atoms", "program": "Our DFT code, after the semilocal runs in VASP 6.6.1, with our own scripts for the search, the relaxations and the size correction", "known_error": "As it's run here, 20 levels of single donors were 0.15 eV from measured ones on average, or 50% of their mean depth, and mostly too deep. The tests of the method as it's run here weren't blind: the calculation, and our rules for which values count, were refined after results on those cases had been seen, though nothing was fitted to them. With an earlier build of VASP, no larger supercell and the atoms held, a blind test missed our pass mark on 17 donors, whose depths were 0.19 eV from measured ones on average (79% of the mean depth)."}, "values": {"host_band_gap_eV": 6.73, "stable_charges": [1, -1, -2, -3], "transition_levels": [{"charges": "+1/-1", "above_valence_band_eV": 3.79, "below_conduction_band_eV": 2.94}, {"charges": "-1/-2", "above_valence_band_eV": 6.41, "below_conduction_band_eV": 0.31}, {"charges": "-2/-3", "above_valence_band_eV": 6.53, "below_conduction_band_eV": 0.19}]}}}, "agreement": "The functionals r²SCAN, HSE06 and DD-RSH-CAM agree that this defect can turn positive (a donor level) or negative (an acceptor level), but not on its charges: in r²SCAN it is stable at a charge of +1, −1 and −2; in HSE06 at +1 and −1; in DD-RSH-CAM at +1, −1, −2 and −3. A level counts here however deep it is, and needn't dope the crystal. Of the levels that can be compared, (+1/−1) differs most: r²SCAN, HSE06 and DD-RSH-CAM put it 47%, 49% and 56% of the way up their gaps, and differ by 9% of the gap. These results aren't independent: the hybrids start from r²SCAN's structures and spins, or from each other's, and try no other charge, and r²SCAN takes HSE06's band edges.", "formation_energy_from_the_elements_in_mid_gap": {"about": "The guest comes from its element at 0 K, and any atom that it replaces returns to its own, so no compound limits their chemical potentials. The Fermi level is in the middle of HSE06's gap, and each method has its own lowest charge there. The elements have r²SCAN's structures and magnetic orders in each method, but for weak moments and moves worth under 0.05 eV, and any change that r²SCAN found in a larger supercell is added in each. Unless it's noted otherwise, the r²SCAN and rev-vdW-DF2 values are VASP's, shifted by our DFT code's difference from it on single points in r²SCAN. The HSE06 value comes from the same code and supercells as its levels, with no dispersion forces. The rev-vdW-DF2 value comes from single points in VASP on r²SCAN's structures and spins, at each charge within 0.5 eV of the lowest in r²SCAN. HSE06's and rev-vdW-DF2's formation energies haven't been checked against measurements. The shift of VASP's values is 0.30 eV downwards. The 4f electrons of Dy are held in the core, in the metal too, which may move all these values alike by some tenths of an eV.", "r²SCAN": {"program": "VASP, shifted towards our DFT code", "charge": -1, "energy_eV": 7.16}, "HSE06": {"no_value": "It isn't settled in this method."}, "rev-vdW-DF2": {"program": "VASP, shifted towards our DFT code", "charge": -1, "energy_eV": 6.71}, "agreement": {"on_the_sign": "they agree", "spread_eV": 0.45, "spread_as_percent_of_the_mean_size": 6}}, "explaining_quantities": {"about": "These are for the first supercell, and the charges that came out stable, except those whose energy is only an estimate. Each functional relaxes from the last one's structure, and stops once it's predicted to gain under 8 meV more (16 in r²SCAN, after its first step), so distances may be a few hundredths of an Å off its own minimum, or still the last one's. One k-point can split bonds that should be equal, by as much as 6% for a soft centre in a narrow gap, and so a splitting of that size doesn't show a real distortion. A guest's move off its site may be false too. Orbitals are Kohn–Sham ones at the supercell's one k-point, which misses the band edges, and count from that functional's own valence-band top with no correction for the cell's charge, so they aren't transition levels. The nearest atoms needn't all be bonded.", "host_band_edges_on_r²SCAN's_structure_with_the_mean_potentials_aligned": {"r²SCAN": {"valence_band_top_eV": 0.0, "conduction_band_bottom_eV": 4.52}, "HSE06": {"valence_band_top_eV": -0.75, "conduction_band_bottom_eV": 4.7}}, "host_static_permittivity_in_r²SCAN_principal_values": [12.7, 12.7, 12.7], "r²SCAN": {"moments_and_shares": "within VASP's atomic spheres", "nearest_atoms_of_the_replaced_atom_Å": {"O": [2.28, 2.28, 2.28, 2.28, 2.28, 2.28]}, "by_charge": {"+1": {"nearest_atoms_Å": {"O": [2.21, 2.21, 2.21, 2.22, 2.22, 2.22]}, "guest_off_its_site_Å": 0.0, "largest_move_of_a_host_atom_Å": 0.08, "the_cell's_moment_μB": 0, "highest_filled_orbital": {"eV": -0.1, "percent_on_the_guest": 0}, "lowest_empty_orbital": {"eV": 2.77, "percent_on_the_guest": 34}}, "-1": {"no_atom_moved_in_this_functional": true, "nearest_atoms_Å": {"O": [2.49, 2.49, 2.49, 2.49, 2.5, 2.5]}, "guest_off_its_site_Å": 0.0, "largest_move_of_a_host_atom_Å": 0.23, "the_cell's_moment_μB": 0, "highest_filled_orbital": {"eV": 1.22, "percent_on_the_guest": 26}, "lowest_empty_orbital": {"eV": 4.83, "percent_on_the_guest": 23}}, "-2": {"nearest_atoms_Å": {"O": [2.52, 2.52, 2.52, 2.69, 2.7, 2.7]}, "guest_off_its_site_Å": 0.3, "largest_move_of_a_host_atom_Å": 0.37, "the_cell's_moment_μB": 1, "moment_on_the_guest_μB": 0.17, "highest_filled_orbital": {"eV": 3.73, "percent_on_the_guest": 32}, "lowest_empty_orbital": {"eV": 4.72, "percent_on_the_guest": 24}}}}, "HSE06": {"moments_and_shares": "Hirshfeld's and Voronoi's, in our DFT code", "nearest_atoms_of_the_replaced_atom_Å": {"O": [2.28, 2.28, 2.28, 2.28, 2.28, 2.28]}, "by_charge": {"+1": {"nearest_atoms_Å": {"O": [2.18, 2.18, 2.18, 2.18, 2.18, 2.18]}, "guest_off_its_site_Å": 0.0, "largest_move_of_a_host_atom_Å": 0.11, "the_cell's_moment_μB": 0, "highest_filled_orbital": {"eV": -0.09, "percent_on_the_guest": 0}, "lowest_empty_orbital": {"eV": 4.13, "percent_on_the_guest": 26}}, "-1": {"nearest_atoms_Å": {"O": [2.47, 2.47, 2.47, 2.47, 2.48, 2.48]}, "guest_off_its_site_Å": 0.0, "largest_move_of_a_host_atom_Å": 0.21, "the_cell's_moment_μB": 0, "highest_filled_orbital": {"eV": 1.62, "percent_on_the_guest": 25}, "lowest_empty_orbital": {"eV": 5.84, "percent_on_the_guest": 16}}}}, "DD-RSH-CAM": {"moments_and_shares": "Hirshfeld's and Voronoi's, in our DFT code", "nearest_atoms_of_the_replaced_atom_Å": {"O": [2.28, 2.28, 2.28, 2.28, 2.28, 2.28]}, "by_charge": {"+1": {"nearest_atoms_Å": {"O": [2.16, 2.16, 2.17, 2.17, 2.17, 2.17]}, "guest_off_its_site_Å": 0.0, "largest_move_of_a_host_atom_Å": 0.13, "the_cell's_moment_μB": 0, "highest_filled_orbital": {"eV": -0.09, "percent_on_the_guest": 0}, "lowest_empty_orbital": {"eV": 5.76, "percent_on_the_guest": 25}}, "-1": {"nearest_atoms_Å": {"O": [2.46, 2.46, 2.47, 2.46, 2.47, 2.47]}, "guest_off_its_site_Å": 0.0, "largest_move_of_a_host_atom_Å": 0.2, "the_cell's_moment_μB": 0, "highest_filled_orbital": {"eV": 2.07, "percent_on_the_guest": 28}, "lowest_empty_orbital": {"eV": 7.17, "percent_on_the_guest": 14}}, "-2": {"nearest_atoms_Å": {"O": [2.47, 2.47, 2.47, 2.68, 2.68, 2.68]}, "guest_off_its_site_Å": 0.33, "largest_move_of_a_host_atom_Å": 0.33, "the_cell's_moment_μB": 1, "moment_on_the_guest_μB": 0.35, "highest_filled_orbital": {"eV": 4.89, "percent_on_the_guest": 33}, "lowest_empty_orbital": {"eV": 7.1, "percent_on_the_guest": 18}}, "-3": {"nearest_atoms_Å": {"O": [2.44, 2.44, 2.44, 2.97, 2.98, 2.98]}, "guest_off_its_site_Å": 0.6, "largest_move_of_a_host_atom_Å": 0.42, "the_cell's_moment_μB": 0, "highest_filled_orbital": {"eV": 4.98, "percent_on_the_guest": 37}, "lowest_empty_orbital": {"eV": 7.37, "percent_on_the_guest": 1}}}}}, "structure": {"host": {"relaxed_in": "r²SCAN", "relaxed_by": "VASP 6.6.1", "cell": {"a": 10.599}, "sites": [["Dy", "8a", 0, 0, 0], ["Dy", "24d", 0.2823, 0, 0.25], ["O", "48e", 0.0986, 0.1412, 0.6295]], "starting_structure": "a calculated one from the Materials Project"}, "defect_in_r²SCAN": {"supercell_vectors_Å": [[0.0, 0.0, -10.599], [0.0, 10.599, 0.0], [10.599, 0.0, 0.0]], "the_16_nearest_atoms_from_the_guest_by_charge_Å": {"+1": [["O", 1.34, -0.98, 1.46], ["O", -0.99, 1.46, 1.34], ["O", -1.34, 0.98, -1.46], ["O", 1.46, 1.34, -0.99], ["O", 0.98, -1.46, -1.34], ["O", -1.46, -1.34, 0.98], ["Dy", 0.01, -2.67, 2.31], ["Dy", -2.31, -0.01, 2.67], ["Dy", 2.67, -2.31, -0.01], ["Dy", -2.67, 2.31, 0.01], ["Dy", -0.01, 2.67, -2.31], ["Dy", 2.31, 0.01, -2.67], ["Dy", 3.0, 0.02, 2.66], ["Dy", 0.02, 2.66, 3.0], ["Dy", -3.0, -0.03, -2.66], ["Dy", 2.66, 3.0, 0.02]], "-1": [["O", 1.46, -1.19, 1.63], ["O", 1.63, 1.46, -1.19], ["O", 1.2, -1.63, -1.46], ["O", -1.19, 1.63, 1.46], ["O", -1.46, 1.21, -1.63], ["O", -1.63, -1.46, 1.21], ["Dy", 2.34, -0.02, -2.66], ["Dy", -2.33, 0.03, 2.67], ["Dy", 2.67, -2.33, 0.03], ["Dy", -0.02, -2.66, 2.34], ["Dy", -2.66, 2.34, -0.02], ["Dy", 0.03, 2.67, -2.34], ["Dy", -3.0, 0.02, -2.65], ["Dy", 0.02, -2.65, -3.0], ["Dy", -2.65, -3.0, 0.02], ["Dy", 3.0, -0.02, 2.66]], "-2": [["O", 1.5, -1.53, -1.32], ["O", -1.32, 1.5, -1.53], ["O", -1.53, -1.32, 1.5], ["O", 1.64, -1.1, 1.83], ["O", -1.1, 1.83, 1.64], ["O", 1.84, 1.64, -1.1], ["Dy", 2.53, 0.14, -2.5], ["Dy", 0.14, -2.5, 2.53], ["Dy", -2.5, 2.53, 0.14], ["Dy", 2.85, -2.18, 0.22], ["Dy", 0.22, 2.85, -2.18], ["Dy", -2.18, 0.22, 2.86], ["Dy", -2.78, 0.16, -2.43], ["Dy", 0.15, -2.43, -2.78], ["Dy", -2.44, -2.78, 0.15], ["O", -0.85, -3.67, -1.2]]}}}, "notes": {"on all the methods": ["Charges from +1 to −3 were calculated, in a supercell of 80 atoms whose images lie 10.6 Å apart. There, at one mean-value k-point, away from Γ, VASP relaxed 61 defect structures with PBEsol, and then, with r²SCAN, the best at each charge that the defect held. A relaxation stops, often at its first step in the second functional, once it is predicted to gain under 4 meV more in the first or 8 meV in the second (16 after its first step), and that gain is counted. One that runs out of steps may have up to 50 meV left. The size correction (after Kumagai and Oba) uses a static permittivity of 12.7. Of the structures in PBEsol, 28 began from random distortions on the reported site, at charges of +1, 0, −1, −2 and −3. Where PBEsol left other forms near the best there, the lowest few were relaxed in r²SCAN too. Last, two in PBEsol began from the best structure of a nearby charge. That stage found no clearly lower state that is counted. Each of two sites of Dy had its own search through the charges. The numbers here are for the site Dy1, on which the defect costs least in r²SCAN, to within 0.05 eV, at a charge of −1.", "The levels on the other site are only for information, and are from r²SCAN's energies in the first supercell, counted from HSE06's valence-band top. On Dy2 it costs 0.20 eV more in mid-gap, and has (+1/−1) at 2.63 eV.", "Only the nearest neighbours are listed, so longer bonds may be left out.", "An element's sites are numbered in the order in which the structure lists them.", "Every value leaves out spin–orbit coupling, which in r²SCAN narrows the host's gap by 0.02 eV (0%).", "The host was relaxed with its symmetry kept. On a coarser k-mesh that both codes took, VASP's gap with the supercell's PAW files differs from our DFT code's in HSE06 by +0.041 eV (+0.7%), and in DD-RSH-CAM by +0.044 eV (+0.7%). The conduction-band bottom is set by our DFT code's gap, so depths below it from VASP's cells would change by as much against VASP's own.", "DD-RSH-CAM's share of exact exchange comes from the electronic permittivity in r²SCAN, and wasn't made self-consistent. Fitted to the screening in the random-phase approximation on r²SCAN's bands, its inverse range is 1.41 Å⁻¹.", "The search can still miss a lower structure. In 91 settled defects of a random sample, twelve further random starting structures at each charge that they held lowered the least energy at some Fermi level by over 0.1 eV in 11, in r²SCAN's first supercell. The median of those falls was 0.4 eV (17% of the gap), and the largest 1.9 eV. Counting unstable charges too, 27 of 424 states fell by over 0.1 eV. This record's values include no such further random structures.", "Our DFT code ran the hybrids, and any G₀W₀, on VASP's lattice, where its own r²SCAN has this crystal under a pressure of 3.3 GPa. ", "To scale any error here, 0.1 eV is 1.8% of this crystal's gap in HSE06. The tests and other runs of ours that the methods' notes cite mostly used earlier builds of the programs."], "on r²SCAN": ["Aligned by the mean electrostatic potential, HSE06's valence-band top lies 0.75 eV below r²SCAN's, and its conduction-band bottom 0.18 eV above r²SCAN's, whose gap is 4.52 eV with the supercell's settings. The 4f electrons of Dy are held in the core, so any band edge, level or trapping that they would bring is left out. Unless it is said below, a deep level stays put while those edges move, so its depth changes by that edge's shift.", "With r²SCAN, VASP also relaxed the states that are stable or nearly so in a larger supercell, of 160 atoms whose images lie 15.0 Å apart, and corrected them likewise. That changed their energies by 0.00 eV at +1, −0.01 eV at 0, −0.03 eV at 0 with the hole trapped, −0.02 eV at −1, −0.06 eV at −2 and −0.16 eV at −3. The results include those changes, while the structures and the relaxation that follows a capture are the first cell's. Any other charge takes the change of the nearest one that was repeated without a trapped carrier. Counting from the valence-band top, the first cell alone gave (+1/−1) at 2.56 eV; (−1/−2) at 5.42 eV.", "The level (+1/−1) takes more than one electron at once (negative U), and there the charge 0 lies 0.16 eV higher.", "At a charge of +1, it has 6 O at 2.21 Å, where Dy had 6 O at 2.28 Å. At a charge of −1, it has 6 O at 2.49 Å, where Dy had 6 O at 2.28 Å. At a charge of −2, with one unpaired electron and 33% of the atoms' spin on one Pb, it has 6 O at 2.52 to 2.70 Å, where Dy had 6 O at 2.28 Å, and lies 0.3 Å off the site.", "At a charge of +1 the defect can capture an electron from the conduction-band bottom, which frees 2.73 eV. The atoms then move, by 2.0 amu^½ Å in mass-weighted distance, and give 1.24 eV to phonons, so the emission peaks at 1.49 eV. Of that relaxation, 0.31 eV is the correction for the cell's size, mostly for the ions' polarisation beyond it. The motion and its forces are only those within the cell. By the forces that set off that motion, the phonons' mean energy is 59 meV, and so the Huang–Rhys factor is 21. That makes the band 0.64 eV wide at half its height in the cold, and 0.71 eV at 300 K. The two states' parabolas cross 0.45 eV up, which is the classical barrier to capture without light. Any error in HSE06's gap passes into these energies. This capture is at the level (+1/0), 2.72 eV above the valence-band top and 2.73 eV below the conduction-band bottom. That isn't among the levels above, since the state at a charge of 0 misses being stable by 0.16 eV where it comes nearest. In that state, with one unpaired electron, it has 6 O at 2.37 Å, where Dy had 6 O at 2.28 Å. Stiff modes rule the phonons' mean energy, so the Huang–Rhys factor is a lower bound. In our tests of an earlier version of this method in GaN, emission peaks were 0.15 to 0.9 eV too low, or 4 to 26% of its gap.", "Spin–orbit coupling is left out, and could move a level in the 6p shell of Pb by half an eV or more, though hardly one in its 6s shell. That near the conduction-band bottom, and at so high a charge, (−1/−2) may not lie in the gap at all, given the error of the correction for the cell's size.", "O₂ is taken as no richer than at 1000 K and 1 bar, and all else is at 0 K. With the Fermi level less than 1.67 eV above the valence-band top, or less than 2.01 eV below the conduction-band bottom, its energy is below zero, so it would form until it had pushed the Fermi level back.", "At a charge of −3, where it isn't stable, the last carriers may be the band's own, which only so small a cell holds near the defect. The level (−1/−2) lies inside r²SCAN's own conduction band, and would leave the gap if it moved with that edge to HSE06's. HSE06 often makes so wide a gap too narrow, by a few tenths of an eV or, in the widest, by over 2 eV, so levels may lie further from one edge or both than is given, and one just inside the true gap may be missed. The edges' error also passes into the formation energies of charged states, and of those with a shallow or localised carrier.", "The chemical potentials rest on energies at 0 K in r²SCAN, by our DFT code, of the elements, the host and any competing phases, each relaxed within its symmetry and searched for lower magnetic states in small cells. Those phases were picked from lists of known and predicted crystals by earlier calculations and learned potentials' estimates, so one may have been missed. Unmeasured cells that seem to be only the host with a little of the guest weren't counted.", "In our DFT code's runs too the 4f electrons of Dy were held in the core, which can put a potential that is counted from the metal some tenths of an eV off."], "on HSE06": ["Our DFT code then relaxed the perfect cell and six of the defect's structures in HSE06, on the same lattice. The perfect cell's atoms hardly moved. The valence-band top and the gap of 5.46 eV are HSE06's by our DFT code for the crystal's own cell, whose atoms were relaxed likewise, but on a k-mesh and with its symmetry kept. That widened the gap by 0.01 eV. The 4f electrons of Dy are held in the core, so any band edge, level or trapping that they would bring is left out.", "At each structure's end our DFT code searched for a lower electronic state, with the net spin free. The atoms were held in that search, so it can miss a state that is lower only once they have moved. For the states that count it found none more than 0.03 eV lower.", "With r²SCAN, VASP also relaxed the states that are stable or nearly so in a larger supercell, of 160 atoms whose images lie 15.0 Å apart, and corrected them likewise. That changed their energies by 0.00 eV at +1, −0.01 eV at 0, −0.02 eV at −1, −0.06 eV at −2 and −0.16 eV at −3. HSE06 wasn't run in that cell, and its energies at those charges are given the same changes. Any other charge takes the change of the nearest one that was repeated without a trapped carrier. Where its own hole is spread and not trapped, that state takes the change of the one without it.", "As the Fermi level rises through the gap, the defect's charge goes from +1 to −1. (+1/−1) lies 2.70 eV above the valence-band top and 2.76 eV below the conduction-band bottom. It takes more than one electron at once (negative U), and there the charge 0 lies 0.24 eV higher.", "Counting from the valence-band top, the study from r²SCAN's energies, in HSE06's gap of 5.45 eV on r²SCAN's structure, has (+1/−1) at 2.56 eV; (−1/−2) at 5.38 eV.", "At a charge of +1, it has 6 O at 2.18 Å, where Dy had 6 O at 2.28 Å. At a charge of −1, it has 6 O at 2.47 Å, where Dy had 6 O at 2.28 Å.", "At a charge of −3 it can rearrange, but the best such structure that was found misses being stable by 0.13 eV where it comes nearest: it has 6 O at 2.45 to 2.98 Å, where Dy had 6 O at 2.28 Å, and lies 0.6 Å off the site.", "The defect's own relaxation in HSE06 gained 0.04 eV at +1, 0.04 eV at 0, 0.01 eV at −1, 0.03 eV at −2 and 0.02 eV at −3.", "The following capture's numbers are only for information, and aren't settled, since one of its two states isn't counted as stable. At a charge of 0 the defect can capture a hole from the valence-band top, which frees 2.94 eV. The atoms then move, by 2.0 amu^½ Å in mass-weighted distance, and give 1.21 eV to phonons, so the emission peaks at 1.73 eV. Of that relaxation, 0.30 eV is the correction for the cell's size, mostly for the ions' polarisation beyond it. The motion and its forces are only those within the cell. By the forces that set off that motion, the phonons' mean energy is 55 meV, and so the Huang–Rhys factor is 22. That makes the band 0.61 eV wide at half its height in the cold, and 0.69 eV at 300 K. The two states' parabolas cross 0.62 eV up, which is the classical barrier to capture without light. Any error in HSE06's gap passes into these energies. This capture is at the level (+1/0), 2.94 eV above the valence-band top and 2.52 eV below the conduction-band bottom. That isn't among the levels above, since the state at a charge of 0 misses being stable by 0.24 eV where it comes nearest. In that state, with one unpaired electron, it has 6 O at 2.33 Å, where Dy had 6 O at 2.28 Å.", "Spin–orbit coupling is left out, and could move a level in the 6p shell of Pb by half an eV or more, though hardly one in its 6s shell.", "HSE06 often makes so wide a gap too narrow, by a few tenths of an eV or, in the widest, by over 2 eV, so levels may lie further from one edge or both than is given, and one just inside the true gap may be missed."], "on DD-RSH-CAM": ["Our DFT code then relaxed the perfect cell and six of the defect's structures in DD-RSH-CAM, on the same lattice. The perfect cell's atoms hardly moved. The valence-band top and the gap of 6.73 eV are DD-RSH-CAM's by our DFT code for the crystal's own cell, whose atoms were relaxed likewise, but on a k-mesh and with its symmetry kept. That narrowed the gap by 0.01 eV. The 4f electrons of Dy are held in the core, so any band edge, level or trapping that they would bring is left out. DD-RSH-CAM's share of exact exchange falls from 100% at short range to 25% at long range, which is the inverse of the crystal's electronic permittivity, and is half way between at 0.3 Å.", "At each structure's end our DFT code searched for a lower electronic state, with the net spin free. The atoms were held in that search, so it can miss a state that is lower only once they have moved. For the states that count it found none more than 0.03 eV lower.", "With r²SCAN, VASP also relaxed the states that are stable or nearly so in a larger supercell, of 160 atoms whose images lie 15.0 Å apart, and corrected them likewise. That changed their energies by 0.00 eV at +1, −0.01 eV at 0, −0.02 eV at −1, −0.06 eV at −2 and −0.16 eV at −3. DD-RSH-CAM wasn't run in that cell, and its energies at those charges are given the same changes. Any other charge takes the change of the nearest one that was repeated without a trapped carrier. Where its own hole is spread and not trapped, that state takes the change of the one without it.", "As the Fermi level rises through the gap, the defect's charge goes from +1 to −1, then −2, then −3. (+1/−1) lies 3.79 eV above the valence-band top and 2.94 eV below the conduction-band bottom. It takes more than one electron at once (negative U), and there the charge 0 lies 0.30 eV higher. (−1/−2) lies 6.41 eV above the valence-band top and 0.31 eV below the conduction-band bottom. (−2/−3) lies 6.53 eV above the valence-band top and 0.19 eV below the conduction-band bottom.", "Counting from the valence-band top, the study from r²SCAN's energies, in HSE06's gap of 5.5 eV, has (+1/−1) at 2.56 eV; (−1/−2) at 5.38 eV. That puts (+1/−1) 2.90 eV and (−1/−2) 0.08 eV below HSE06's conduction-band bottom.", "At a charge of +1, it has 6 O at 2.17 Å, where Dy had 6 O at 2.28 Å. At a charge of −1, it has 6 O at 2.47 Å, where Dy had 6 O at 2.28 Å. At a charge of −2, with one unpaired electron and 35% of the atoms' spin on one Pb, it has 6 O at 2.47 to 2.68 Å, where Dy had 6 O at 2.28 Å, and lies 0.3 Å off the site. At a charge of −3, it has 5 O at 2.44 to 2.98 Å, where Dy had 6 O at 2.28 Å (of which 1 O is now 2.98 Å away), and lies 0.6 Å off the site.", "The defect's own relaxation in DD-RSH-CAM gained 0.11 eV at +1, 0.07 eV at 0, 0.01 eV at −1, 0.03 eV at −2 and 0.03 eV at −3.", "The following capture's numbers are only for information, and aren't settled, since one of its two states isn't counted as stable. At a charge of −1 the defect can capture a hole from the valence-band top, which frees 3.49 eV. The atoms then move, by 2.1 amu^½ Å in mass-weighted distance, and give 1.10 eV to phonons, so the emission peaks at 2.39 eV. Of that relaxation, 0.32 eV is the correction for the cell's size, mostly for the ions' polarisation beyond it. The motion and its forces are only those within the cell. By the forces that set off that motion, the phonons' mean energy is 52 meV, and so the Huang–Rhys factor is 21. That makes the band 0.56 eV wide at half its height in the cold, and 0.64 eV at 300 K. The two states' parabolas cross 1.3 eV up, which is the classical barrier to capture without light. Any error in DD-RSH-CAM's gap passes into these energies. This capture is at the level (0/−1), 3.49 eV above the valence-band top and 3.23 eV below the conduction-band bottom. That isn't among the levels above, since the state at a charge of 0 misses being stable by 0.30 eV where it comes nearest. In that state, with one unpaired electron, it has 6 O at 2.32 Å, where Dy had 6 O at 2.28 Å.", "Spin–orbit coupling is left out, and could move a level in the 6p shell of Pb by half an eV or more, though hardly one in its 6s shell. That near the conduction-band bottom, and at so high a charge, (−2/−3) may not lie in the gap at all, given the error of the correction for the cell's size.", "The charge −2 is stable by only 0.06 eV, which is within this method's error, so it may not be stable at all. In our tests on oxides of Zn, Cd or main-group metals, DD-RSH-CAM's gap was usually wider than the measured one, in nine of them by 0.7 eV on average. So this gap may be too wide, and levels may lie nearer one edge or both than is given."]}, "run_times": ["HSE06 single point, with a search for lower states, in our DFT code, 2 runs (80 atoms): 240 to 390 s each on 8 vCPUs (AMD EPYC).", "HSE06 relaxation, with a search for lower states, in our DFT code, 7 runs (80 atoms): 262 to 1,859 s each on 8 vCPUs (AMD EPYC, Intel Xeon).", "HSE06 band edges of the host in our DFT code (40 atoms): 62 s on 16 vCPUs (AMD EPYC).", "HSE06 relaxation of the host's own cell in our DFT code (40 atoms): 125 s on 8 vCPUs (AMD EPYC).", "HSE06 band edges of the host in our DFT code (40 atoms): 200 s on 8 vCPUs (Intel Xeon).", "DD-RSH-CAM single point, with a search for lower states, in our DFT code, 2 runs (80 atoms): 574 to 858 s each on 8 vCPUs (AMD EPYC).", "DD-RSH-CAM relaxation, with a search for lower states, in our DFT code, 7 runs (80 atoms): 232 to 1,713 s each on 8 vCPUs (AMD EPYC, Intel Xeon).", "DD-RSH-CAM band edges of the host in our DFT code (40 atoms): 78 s on 16 vCPUs (AMD EPYC).", "DD-RSH-CAM relaxation of the host's own cell in our DFT code (40 atoms): 244 s on 8 vCPUs (AMD EPYC).", "DD-RSH-CAM band edges of the host in our DFT code (40 atoms): 572 s on 8 vCPUs (Intel Xeon).", "HSE06 single point of a reference in our DFT code, 2 runs (1 to 2 atoms): 18 to 31 s each on 8 vCPUs (AMD EPYC).", "r²SCAN single point, with a search for lower states, in our DFT code, 4 runs (80 atoms): 59 to 311 s each on 8 vCPUs (AMD EPYC, Intel Xeon).", "r²SCAN single point of a reference in our DFT code, 2 runs (1 to 2 atoms): 4 s each on 8 vCPUs (AMD EPYC).", "G₀W₀ of the host in our DFT code (40 atoms): 27 s on 16 vCPUs (Intel Xeon).", "G₀W₀ of a doped supercell in our DFT code, 2 runs (80 atoms): 175 to 178 s each on 16 vCPUs (Intel Xeon)."]}